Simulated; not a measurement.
{"title": "The resistivity that dilute Cu adds to PtSi", "method": "Plane-wave PAW DFT in our DFT code, at 570 eV with a Fermi–Dirac smearing of 0.1 eV. In a small cell of 64 sites, PBEsol relaxed each defect from one or more shaken starts with no symmetry, and the lowest end was searched for lower electronic and magnetic states in each functional but LAK, which is run without spin, and only where PBEsol finds no moment. A moment that gains under 0.01 eV is dropped. That form, and up to two within 0.2 eV of it, were then relaxed with their symmetry held in a large cell of 192 sites at the crystal's own lattice, which chose between them. The resistivity is that of a lone defect in the infinite metal, to all orders in the large cell's self-consistent potential (on 3×3×3 k-points), and is averaged over its equivalent sites and orientations. One at.% is one defect for each 100 of the crystal's atoms. r²SCAN, RPBE and LAK take the same structure, scaled to their own volume of the crystal. It's the cold, dilute limit, with no phonons, clusters or Kondo effect, and with no spin–orbit coupling unless that is named.", "our tests": "In our r²SCAN tests on about ten symmetric defects in six good metals, a denser mesh or a smearing of 0.04 eV changed the resistivity by at most 2%, and a cell of half the size by at most 4% (or 5% for one very weak scatterer). On 28 impurities' places, about twice as many fresh starts of the same kinds found nothing lower by more than about 0.01 eV, but other kinds of start often did. The functionals' spread is no bound on the error. Where H, B, C, N, O, F, P, S, Cl or Ar stands for a host atom, it was also searched from farther off that site. That found a lower form or pair at about one site in five, as their records say. Other guests had that search only in a few roomy hosts. About 600 of the searched sites also had a wider search in VASP, which led to a still lower form or pair at about 4% of them, so some of the rest probably have one too.", "lab check": "This method passed its lab check on elemental metals. The main method differed from the measured residual resistivities of 67 solutes and vacancies, in 12 elemental metals, by 30% on average, where our limit for passing is 35%. The 6 vacancies were off by a factor of 1.6 on average (5 too high), and the 12 solutes in cobalt by a factor of 1.6 on average (11 too low). The worst was a magnetic solute, too low by a factor of 4.9 in r²SCAN, but within a quarter in three other functionals. The main method differed from 6 less certain values, among them Ru's only two, by a factor of 2.3 on average. We found no measurement for Rh, Ir or a compound.", "host": {"formula": "PtSi", "structure": "MnP type", "space group": "Pnma (62)", "a, b and c in PBEsol, Å": [5.58, 3.608, 5.919], "note": "In r²SCAN this crystal distorted by about 0.1 Å throughout its point defects' cells, so PBEsol relaxes it, and the other functionals only take that structure. In our separate runs the perfect crystal also has imaginary harmonic phonons in r²SCAN and RPBE, and very slight ones in PBEsol, though they hadn't converged with their meshes."}, "defects": [{"defect": "Cu on the Si site", "the added resistivity in the dilute limit, in µΩ·cm per at.%, as a mean over directions": {"PBEsol": 8.74, "r²SCAN": 8.9, "RPBE": 9.27, "LAK": 9.36}, "the methods' range, as % of their mean": 7, "that resistivity along each axis, in PBEsol": {"a": 8.1, "b": 8.17, "c": 9.94}, "that resistivity from the small cell, in PBEsol": {"relaxed": 9.78, "with the host's atoms left on their sites": 13.5, "relaxed, with spin–orbit coupling": 11.2}, "the relaxed defect, in PBEsol": {"nearest atoms' distances from it, Å (and those of their sites in the perfect crystal)": ["1 Pt at 2.54 (2.45)", "2 Pt at 2.57 (2.42)", "1 Pt at 2.62 (2.53)", "2 Pt at 2.67 (2.65)", "2 Si at 2.68 (2.84)"], "largest move of a host atom, Å": 0.17, "swelling of the crystal at a fixed number of sites, Å³, from the stress": -2.8, "Bader charge, e": 0.21, "host atoms' median Bader charges, e": {"Si": 1.13, "Pt": -1.12}}, "search": {"starts": 1}}, {"defect": "Cu on the Pt site", "the added resistivity in the dilute limit, in µΩ·cm per at.%, as a mean over directions": {"PBEsol": 15.5, "r²SCAN": 15.7, "RPBE": 15.3, "LAK": 16.2}, "the methods' range, as % of their mean": 6, "that resistivity along each axis, in PBEsol": {"a": 15.0, "b": 10.9, "c": 20.4}, "that resistivity from the small cell, in PBEsol": {"relaxed": 14.7, "with the host's atoms left on their sites": 11.5, "relaxed, with spin–orbit coupling": 16.2}, "the relaxed defect, in PBEsol": {"nearest atoms' distances from it, Å (and those of their sites in the perfect crystal)": ["1 Si at 2.39 (2.41)", "2 Si at 2.44 (2.50)", "1 Si at 2.47 (2.58)", "2 Si at 2.61 (2.58)", "1 Pt at 2.77 (2.84)", "2 Pt at 2.80 (2.85)", "1 Pt at 2.88 (2.95)"], "largest move of a host atom, Å": 0.12, "distance from the site's middle, Å": 0.09, "swelling of the crystal at a fixed number of sites, Å³, from the stress": -2.8, "Bader charge, e": -0.02, "host atoms' median Bader charges, e": {"Si": 1.12, "Pt": -1.12}}, "search": {"starts": 1}}], "where it sits": {"about": "Each place's energy over the lowest one's, in eV, with any host atom that it replaces returned to the crystal. Vibrations are left out, and this doesn't say how much dissolves. The energies depend on the host's chemical potentials, and are given at the two outer bounds, where one of its own point defects costs nothing. A compound that forms a second phase first can stop an eV or more short of either. A functional is left out if those defects lack it, or if in it they would form by themselves. A place that is lowest at both bounds is lowest at any composition, and otherwise these don't settle it.", "at the bound that is rich in Pt": {"on the Si site": {"PBEsol": 0.0, "r²SCAN": 0.0, "RPBE": 0.0}, "on the Pt site": {"PBEsol": 1.29, "r²SCAN": 0.86, "RPBE": 0.81}}, "at the bound that is rich in Si": {"on the Si site": {"PBEsol": 0.64, "r²SCAN": 0.25, "RPBE": 0.34}, "on the Pt site": {"PBEsol": 0.0, "r²SCAN": 0.0, "RPBE": 0.0}}, "halfway between those": {"on the Si site": {"PBEsol": 0.0, "r²SCAN": 0.0, "RPBE": 0.0}, "on the Pt site": {"PBEsol": 0.33, "r²SCAN": 0.3, "RPBE": 0.24}}}, "series": ["The resistivity of Cu in place of an atom in conductors for wiring", "The resistivity of foreign atoms on the Si site of PtSi", "The resistivity of foreign atoms on the Pt site of PtSi"], "structures, in PBEsol": {"crystal": {"primitive vectors, Å": [[0.0, -3.6078, 0.0], [-5.5804, 0.0, 0.0], [0.0, 0.0, -5.9187]], "atoms, Å": ["Si -1.7996 -2.7058 -2.4607", "Si -3.7808 -0.9019 -3.4579", "Si -4.5898 -2.7058 -0.4986", "Si -0.9906 -0.9019 -5.42", "Pt -2.8051 -2.7058 -4.7822", "Pt -2.7753 -0.9019 -1.1365", "Pt -0.0149 -2.7058 -4.0958", "Pt -5.5654 -0.9019 -1.8229"], "supercell, in primitive vectors": [[-3, 2, 0], [-3, -2, 0], [3, 0, 2]]}, "Cu on the Si site": {"place in the crystal, Å": [-1.8, -2.706, -2.461], "nearest atoms, from there": ["Cu -0.027 0 0.013", "Pt 1.855 0 -1.695", "Pt -1.052 -1.899 1.419", "Pt -1.052 1.899 1.419", "Pt -1.019 0 -2.413", "Pt 1.82 1.829 0.644", "Pt 1.82 -1.829 0.644", "Si -1.867 -1.707 -0.92", "Si -1.867 1.707 -0.92", "Si 2.748 0 1.923", "Si -2.743 0 1.932", "Si 0.784 -1.77 -2.937", "Si 0.784 1.77 -2.937", "Si 0.801 1.793 2.92", "Si 0.801 -1.793 2.92", "Si 0.006 -3.561 0.016", "Si 0.006 3.561 0.016", "Pt -1.01 0 3.619", "Si 3.585 1.791 -1.002", "Si 3.585 -1.791 -1.002", "Pt -3.788 0 -1.65", "Pt -3.774 -1.797 0.617", "Pt -3.774 1.797 0.617", "Pt 1.777 -3.598 -1.639", "Pt 1.777 3.598 -1.639", "Pt -1.012 -3.57 -2.301", "Pt -1.012 3.57 -2.301"]}, "Cu on the Pt site": {"place in the crystal, Å": [-2.805, -2.706, -4.782], "nearest atoms, from there": ["Cu 0.056 0 -0.072", "Si -0.963 -1.727 1.321", "Si -0.963 1.727 1.321", "Si -1.76 0 -1.631", "Si 0.927 0 2.236", "Si 1.83 -1.828 -0.644", "Si 1.83 1.828 -0.644", "Pt -2.731 0 0.651", "Pt 2.733 0 0.654", "Pt 0.03 1.753 -2.26", "Pt 0.03 -1.753 -2.26", "Pt -0.004 -3.53 0.008", "Pt -0.004 3.53 0.008", "Si 1.018 0 -3.61", "Pt 0.028 -1.803 3.665", "Pt 0.028 1.803 3.665", "Si 3.788 0 -1.643", "Si -3.756 1.808 -0.639", "Si -3.756 -1.808 -0.639", "Si -1.788 3.604 -1.63", "Si -1.788 -3.604 -1.63", "Si 1.002 -3.605 2.328", "Si 1.002 3.605 2.328", "Pt -2.752 -1.798 2.953", "Pt -2.752 1.798 2.953", "Pt -2.756 1.807 -2.962", "Pt -2.756 -1.807 -2.962"]}}, "run_times": ["PBEsol relaxation of the perfect crystal in our DFT code (8 atoms): 22 s on 8 vCPUs (AMD EPYC).", "PBEsol relaxations from several starts, without symmetry, in our DFT code, 2 runs (64 atoms): 167 to 184 s each on 16 vCPUs (AMD EPYC).", "PBEsol search for lower electronic states in our DFT code, 2 runs (64 atoms): 280 to 337 s each on 16 vCPUs (Intel Xeon, Intel Xeon 6975P-C).", "r²SCAN stresses of the perfect crystal, for its volume, in our DFT code (8 atoms): 45 s on 8 vCPUs (AMD EPYC).", "r²SCAN search for lower electronic states in our DFT code, 2 runs (64 atoms): 788 to 1,159 s each on 16 vCPUs (AMD EPYC 9755, Intel Xeon).", "RPBE stresses of the perfect crystal, for its volume, in our DFT code (8 atoms): 37 s on 8 vCPUs (AMD EPYC).", "RPBE search for lower electronic states in our DFT code, 2 runs (64 atoms): 249 to 394 s each on 16 vCPUs (AMD EPYC, AMD EPYC 9755).", "PBEsol relaxation in our DFT code, 2 runs (192 atoms): 472 to 761 s each on 16 vCPUs (Intel Xeon).", "PBEsol residual resistivity in our DFT code, 6 runs (64 to 192 atoms): 86 to 664 s each on 16 vCPUs (AMD EPYC, AMD EPYC 9755, Intel Xeon, Intel Xeon 6975P-C).", "r²SCAN residual resistivity in our DFT code, 2 runs (192 atoms): 607 to 1,183 s each on 16 vCPUs (Intel Xeon).", "RPBE residual resistivity in our DFT code, in which at least one calculation stopped for want of memory: 491 s on 16 vCPUs (Intel Xeon).", "RPBE residual resistivity in our DFT code (192 atoms): 24 s on one H100.", "LAK stresses of the perfect crystal, for its volume, in our DFT code (8 atoms): 73 s on 8 vCPUs (Intel Xeon).", "LAK residual resistivity in our DFT code, 2 runs (192 atoms): 752 to 902 s each on 16 vCPUs (Intel Xeon, Intel Xeon 6975P-C).", "PBEsol+SOC residual resistivity in our DFT code, 2 runs (64 atoms): 553 to 599 s each on 16 vCPUs (AMD EPYC, Intel Xeon).", "PBEsol single point on the perfect supercell in our DFT code, 2 runs (64 to 192 atoms): 10 to 32 s each on 16 vCPUs (AMD EPYC).", "r²SCAN single point on the perfect supercell in our DFT code (192 atoms): 41 s on 16 vCPUs (AMD EPYC).", "RPBE single point on the perfect supercell in our DFT code (192 atoms): 35 s on 16 vCPUs (AMD EPYC).", "PBEsol stresses of the perfect crystal, for its volume, in our DFT code (8 atoms): 42 s on 8 vCPUs (AMD EPYC).", "RPBE residual resistivity in our DFT code (192 atoms): 356 s on 16 vCPUs (AMD EPYC)."]}